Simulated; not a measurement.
{"formula": "Ba2Pd6InAl", "space_group": "C2/m", "property": "orbital make-up of the electronic states", "method": {"name": "r²SCAN, with Löwdin's projections of the states", "program": "our DFT code", "known_error": "In our tests on 61 crystals, our DFT code and VASP agreed within 0.05 eV on a centre and 1 point on a share nine times in ten, but another choice of orbitals often changes a share by 10 to 60% of itself, and typically moves a centre by 0.1 eV, or by 0.3 for an early metal's d and 0.7 for a metal's p."}, "notes": ["Our DFT code projects the states on free atoms' orbitals, made orthogonal by Löwdin's method, and our own script averages over energy, so counts and shares are approximate.", "A shell's centre is the mean energy of the middle 80% of its filled states, over all its element's atoms, and its marks are the means around their 10% and 90% points. Its count includes its share of the bonds, so a formally empty shell has one too.", "Energies are from the Fermi level, and states are counted down to −12 eV, or −17 for Ba 5p, In 5s, In 5p and Al 3p. A shell may have gaps between its marks, so its centre is a mean and needn't be a level. Weight in a distant band can pull a mark far out, and the centre too.", "Densities of states are of both spins, and are converged to about 5%, except beside narrow peaks and in dips. Those at the Fermi level are averaged over about 0.1 eV, so beside a steep edge they take in its tail.", "The rest of the states lies in shells that aren't named, such as most elements' outer s, or in no orbital, as between the atoms. Most metals' empty p shells aren't projected on, so their neighbours' counts and shares take in part of that weight.", "The empty d shell of Ba is projected on for the shares, and not for the counts.", "The d shell of Ba is wide enough to take in part of the neighbours' states, so its weight at the Fermi level can be too high.", "These states are calculated without spin–orbit coupling, which would split Ba 5p and In 5p."], "structure": {"cell": {"a": 12.383, "b": 5.701, "c": 8.566, "beta": 130.82}, "sites": [["Ba", "4i", 0.2492, 0, 0.7969], ["Pd", "4i", 0.2529, 0, 0.3957], ["Pd", "8j", 0.0237, 0.2507, 0.2854], ["In", "2a", 0, 0, 0], ["Al", "2d", 0, 0.5, 0.5]], "relaxed_in": "r²SCAN", "starting_structure": "a calculated one from the Alexandria database"}, "values": {"filled_shells": {"Ba 5p": {"electrons_per_atom": 6.0, "centre_eV": -13.47, "lower_mark_eV": -13.6, "upper_mark_eV": -13.1}, "Pd 4d": {"electrons_per_atom": 9.5, "centre_eV": -2.66, "lower_mark_eV": -4.0, "upper_mark_eV": -1.4}, "In 5s": {"electrons_per_atom": 1.3, "centre_eV": -5.84, "lower_mark_eV": -7.1, "upper_mark_eV": -1.9}, "In 5p": {"electrons_per_atom": 2.2, "centre_eV": -2.4, "lower_mark_eV": -5.3, "upper_mark_eV": -0.4}, "Al 3p": {"electrons_per_atom": 2.1, "centre_eV": -2.67, "lower_mark_eV": -5.0, "upper_mark_eV": -0.4}}, "states_at_the_fermi_level_per_eV_per_atom": 0.28, "mean_states_per_eV_per_atom_in_ranges_from_the_fermi_level": {"−1.5 to 0 eV": 0.63, "−0.3 to 0 eV": 0.33, "0 to 0.3 eV": 0.25, "0 to 1.5 eV": 0.43}, "shares_at_the_fermi_level_percent": {"Pd 4d": 25, "In 5p": 18, "Al 3p": 17, "Ba 5d": 13, "In 5s": 1, "the rest": 25}, "states_at_the_fermi_level_per_eV_per_atom_of_its_element": {"Ba 5d": 0.18, "Pd 4d": 0.12, "In 5s": 0.03, "In 5p": 0.52, "Al 3p": 0.49}}, "ground_state": {"method": "r²SCAN", "program": "our DFT code", "energy_above_hull_meV_per_atom": 90, "magnetic_order": "none"}, "notes_on_the_results": {"notes": ["Within 1.5 eV of the Fermi level the density of states, per eV and atom and averaged over about 0.1 eV, is highest (1.60) at the lower end of that range. Within 1.5 eV of the Fermi level it is lowest (0.25) at +0.20 eV."]}, "run_times": {"this_property": ["Our DFT code, r²SCAN single point with density of states, 2 runs (10 atoms, 7×7×7 k-mesh, 14×14×14 k-mesh for the density of states): 57 to 61 s each on 16 vCPUs (AMD EPYC).", "Of these, the runs added for the analysis of the shells (methods run: r²SCAN) used 16 vCPU-minutes.", "Of these, the runs added for the analysis of the Fermi level (methods run: r²SCAN) used 15 vCPU-minutes.", "A calculation may also rest on runs that weren't added for it."]}}